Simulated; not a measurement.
{"formula": "La3Ga5SnO14", "space_group": "P321", "property": "point defect", "of": {"defect": "Si on Ga's site", "site": ["Ga", "2d", "1/3", "2/3", 0.4697]}, "method": {"name": "r²SCAN supercell at one k-point, searched from several starting structures in PBEsol, corrected for its size, and set against HSE06's band edges", "program": "VASP 6.6.1, with our DFT code for the band edges and the permittivity, and pydefect 0.10.1 for the correction"}, "notes": ["Charges from +1 to −1 were calculated, in a supercell of 69 atoms whose images lie 9.8 Å apart. There, at one mean-value k-point, away from Γ, VASP relaxed 13 defect structures with PBEsol, and then, with r²SCAN, the best at each charge that the defect held. A relaxation stops, often at its first step in the second functional, once it is predicted to gain under 4 meV more in the first or 8 meV in the second, and that gain is counted. One that runs out of steps may have up to 50 meV left. The size correction (after Kumagai and Oba) uses a static permittivity taken as 19 to 112 by axis. In our DFT code's perturbation theory with r²SCAN a polar vibration is imaginary, at 20i cm⁻¹, so the crystal has no static permittivity of its own, and that vibration is taken as real and very soft. Of two sites it is on the one that is lowest at a charge of +1, by 0.55 eV in PBEsol. Its other charges were started only there, and on another site its levels may differ.", "The remaining notes are on the crystal's structure and ground state.", "The gap in r²SCAN is typically 20 to 30% too narrow, by our tests."], "caution": "Some of these results are doubtful; see the notes after them.", "values": {"host_band_gap_eV": 5.18, "stable_charges": [1, 0], "transition_levels": [{"charges": "+1/0", "above_valence_band_eV": 5.17, "below_conduction_band_eV": 0.0, "kind": "shallow donor"}], "formation_energy_with_fermi_level_at_valence_band_top_eV": {"+1": -3.58, "0": 1.59, "-1": 7.54}, "formation_energy_with_fermi_level_in_mid_gap_eV": -1.0, "growth_for_these_energies": {"favours_the_defect": "most", "chemical_potentials_from_elements_at_0_K_eV": {"Si": -3.72, "Ga": -0.85}, "in_equilibrium_with": ["elemental Sn", "solid Ga₂O₃ from the Materials Project", "solid La₂Sn₂O₇ from the Materials Project", "solid La₂Si₂O₇ from the Materials Project"]}}, "structure": {"cell": {"a": 8.281, "c": 5.167}, "sites": [["La", "3e", 0.4279, 0, 0], ["Ga", "2d", "1/3", "2/3", 0.4697], ["Ga", "3f", 0.7558, 0, 0.5], ["Sn", "1a", 0, 0, 0], ["O", "2d", "1/3", "2/3", 0.8191], ["O", "6g", 0.0828, 0.2266, 0.7585], ["O", "6g", 0.147, 0.6886, 0.3049]], "relaxed_in": "r²SCAN", "starting_structure": "a measured one from the Crystallography Open Database"}, "ground_state": {"method": "r²SCAN", "program": "our DFT code", "energy_above_hull_meV_per_atom": 0, "magnetic_order": "none"}, "notes_on_the_results": {"notes": ["By its imaginary polar vibration the perfect crystal would distort at 0 K, and these numbers are for the undistorted form.", "Aligned by the mean electrostatic potential, HSE06's valence-band top lies 0.77 eV below r²SCAN's, and its conduction-band bottom 0.30 eV above r²SCAN's, whose gap is 4.11 eV with the supercell's settings. These values leave out spin–orbit coupling, which hardly changes the ground state's gap. Unless it is said below, a deep level stays put while those edges move, so its depth changes by that edge's shift.", "The level (+1/0) is shallow: no deeper state of its electron was found by a search that began in PBEsol, and a hydrogen-like model with a calculated band mass of 0.42 free-electron masses binds it by under 0.01 eV. No negative state was found to be stable in the gap (though the crossing (+1/−1) lies only 0.39 eV inside the conduction band).", "At a charge of +1, it has 4 O at 1.61 to 1.64 Å, where Ga had 4 O at 1.81 to 1.85 Å.", "At a charge of −1 it or the atoms near it can rearrange, but the best such structure that was found misses being stable by 0.78 eV where it comes nearest: it has 3 O at 1.64 to 1.69 Å, where Ga had 4 O at 1.81 to 1.85 Å (of which 1 O is now 3.17 Å away), and lies 0.3 Å off the site, and one O atom has moved 1.5 Å away from the defect's site.", "At a charge of −1 at least one starting structure didn't settle, or rearranged the whole cell, and is left out.", "O₂ is taken as no richer than at 1000 K and 1 bar, and all else is at 0 K. With the Fermi level less than 3.58 eV above the valence-band top its energy is below zero, so it would form until it had pushed the Fermi level back.", "Only the nearest neighbours are listed, so longer bonds may be left out. HSE06 often makes so wide a gap too narrow, by a few tenths of an eV or, in the widest, by over 2 eV, so levels may lie further from one edge or both than is given, and one just inside the true gap may be missed. The edges' error also passes into the formation energies of charged states, and of those with a shallow or localised carrier."], "on_the_method": {"known_error": "Twenty donors' levels were 0.15 eV from measured ones on average, but the seven deeper than 0.1 eV were 0.4 off and the worst 1.4; formation energies were 0.5 eV off for Schottky and Frenkel pairs, nearly all in halides, and a like calculation of neutral oxygen vacancies was 0.8 eV off."}}, "run_times": {"this_property": ["Our DFT code, r²SCAN single point (23 atoms, 36 k-points): 14 s on 4 vCPUs (AMD EPYC).", "Our DFT code, HSE06 single point with band energies (23 atoms, 36 k-points, bands at 1 k-point): 1.8 min on 16 vCPUs (AMD EPYC).", "Our DFT code, r²SCAN single point with band energies (23 atoms, 72 k-points, bands at 4 k-points): 20 s on 4 vCPUs (AMD EPYC).", "Our DFT code, r²SCAN DFPT Γ-point phonons, permittivity and Born charges with their ground state (23 atoms, 36 k-points, further k-points of its own for the field's response): 80 s on 16 vCPUs (AMD EPYC).", "pydefect, finite-size charge corrections, 14 runs: 2 to 4 s each on 4 vCPUs, summing to 35 s.", "Its runs, timed or not, include those on the perfect crystal, and any on an element, but not those behind its hull of competing phases."]}}